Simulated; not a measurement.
{"formula": "KB3O5", "space_group": "P2_1/c", "property": "relaxed structure and ground state", "method": {"name": "PBE", "program": "VASP 6.6.1", "in_general": "The crystal is relaxed with density functional theory in VASP, a plane-wave PAW code, using PBE, a GGA functional, with spin. DFT starts from a learned potential's guess (PET-MAD or PET-OMat) where that lies near the starting structure, and from the starting structure too where the guess goes far. A few collinear magnetic orders are tried wherever a moment survives, and the relaxation keeps the starting symmetry unless such an order lowers it. All this is at 0 K, for perfectly ordered crystals, without zero-point energy, spin–orbit coupling, a Hubbard U or long-range dispersion forces. VASP gives the energies, forces and stresses, and our own optimiser moves the atoms and the cell, with the stress corrected for the finite cutoff."}, "values": {"volume_Å3_per_atom": 12.63, "density_g_per_cm3": 2.21, "formation_energy_eV_per_atom": -2.417, "band_gap_eV": 5.22, "least_direct_gap_eV": 5.22, "magnetic_order": "none"}, "structure": {"cell": {"a": 9.514, "b": 6.725, "c": 21.364, "beta": 94.01}, "sites": [["K", "4e", 0.0722, 0.0268, 0.2588], ["K", "4e", 0.2357, 0.7014, 0.5378], ["K", "4e", 0.4069, 0.6822, 0.3845], ["B", "4e", 0.0179, 0.2028, 0.1121], ["B", "4e", 0.106, 0.1393, 0.8986], ["B", "4e", 0.1441, 0.0072, 0.4196], ["B", "4e", 0.2013, 0.0772, 0.6663], ["B", "4e", 0.2543, 0.243, 0.57], ["B", "4e", 0.3258, 0.25, 0.9619], ["B", "4e", 0.356, 0.6933, 0.2155], ["B", "4e", 0.4188, 0.0045, 0.2794], ["B", "4e", 0.4826, 0.2065, 0.3714], ["O", "4e", 0.0204, 0.0005, 0.8687], ["O", "4e", 0.0637, 0.1602, 0.3901], ["O", "4e", 0.0825, 0.194, 0.6689], ["O", "4e", 0.1078, 0.6886, 0.9136], ["O", "4e", 0.1205, 0.1838, 0.0633], ["O", "4e", 0.2237, 0.9258, 0.7078], ["O", "4e", 0.2277, 0.0953, 0.9332], ["O", "4e", 0.2639, 0.0482, 0.4563], ["O", "4e", 0.2965, 0.1197, 0.6208], ["O", "4e", 0.3262, 0.8605, 0.2573], ["O", "4e", 0.3553, 0.2093, 0.0295], ["O", "4e", 0.3848, 0.0854, 0.3373], ["O", "4e", 0.3971, 0.7328, 0.6542], ["O", "4e", 0.4593, 0.2326, 0.9309], ["O", "4e", 0.4656, 0.566, 0.2486]], "relaxed_in": "PBE", "starting_structure": "one from the Crystallography Open Database (Filatov et al., 2004), in which we moved two misplaced O atoms to complete its borate groups", "before_relaxation": {"space_group": "P2_1/c", "cell": {"a": 9.319, "b": 6.648, "c": 21.094, "beta": 94.38}, "sites": [["K", "4e", 0.0681, 0.0364, 0.2601], ["K", "4e", 0.2305, 0.6987, 0.5378], ["K", "4e", 0.4034, 0.6857, 0.3836], ["B", "4e", 0.0176, 0.2026, 0.112], ["B", "4e", 0.106, 0.1423, 0.9003], ["B", "4e", 0.1471, 0.0038, 0.4208], ["B", "4e", 0.2006, 0.0729, 0.6672], ["B", "4e", 0.255, 0.2394, 0.5708], ["B", "4e", 0.3315, 0.2496, 0.9634], ["B", "4e", 0.3526, 0.7031, 0.2159], ["B", "4e", 0.4161, 0.0157, 0.279], ["B", "4e", 0.4854, 0.2147, 0.3722], ["O", "4e", 0.0178, 0.0047, 0.8698], ["O", "4e", 0.0616, 0.157, 0.3927], ["O", "4e", 0.0824, 0.194, 0.6693], ["O", "4e", 0.1127, 0.6931, 0.9129], ["O", "4e", 0.1206, 0.1919, 0.0627], ["O", "4e", 0.2214, 0.916, 0.7075], ["O", "4e", 0.2298, 0.0962, 0.9343], ["O", "4e", 0.2695, 0.0461, 0.4576], ["O", "4e", 0.2992, 0.1155, 0.6224], ["O", "4e", 0.3292, 0.8743, 0.2507], ["O", "4e", 0.36, 0.2093, 0.0316], ["O", "4e", 0.3835, 0.098, 0.3376], ["O", "4e", 0.3934, 0.7232, 0.6542], ["O", "4e", 0.4656, 0.2299, 0.9328], ["O", "4e", 0.4668, 0.5771, 0.2489]]}}, "notes_on_the_results": {"notes": ["Relaxed KB₃O₅: space group P2_1/c, 108 atoms in the primitive cell, 12.63 Å³ per atom, 2.21 g/cm³", "Neighbours: K1 has 7 O (6 at 2.66 to 2.97 and 1 at 3.33 Å) [2 more O at 3.57 to 3.60 Å]. K2 has 10 O at 2.84 to 3.53 Å [2 more O at 3.89 to 3.94 Å]. K3 has 10 O at 2.78 to 3.49 Å [1 more O at 3.87 Å]. B1, B6 and B7 have 4 O at 1.47 to 1.50 Å. B2, B3, B4, B5, B8 and B9 have 3 O at 1.35 to 1.42 Å. O1, O5, O6 and O15 have 2 B at 1.35 to 1.49 Å (122 to 131° apart) and 1 K at 2.81 to 3.09 Å. O2, O12 and O13 have 2 B at 1.37 to 1.48 Å (120 to 122° apart) and 2 K (1 at 2.84 to 2.95 and 1 at 3.33 to 3.49 Å). O3, O7, O11 and O14 have 2 B at 1.36 to 1.50 Å (119 to 126° apart) and 2 K at 2.66 to 3.00 Å. O4, O8 and O9 have 2 B at 1.37 to 1.48 Å (120 to 135° apart) and 2 K at 2.93 to 3.35 Å. O10 has 2 B at 1.37 and 1.48 Å (127° apart) and 2 K at 2.67 and 3.02 Å. The shortest K–B distance is 3.13 Å and K–K 3.64 Å.", "DFT ends in this structure both from the starting structure and from a learned potential's guess.", "Formation energy: −2.417 eV per atom, from bcc K (space group Im-3m), α-rhombohedral B (space group R-3m) and O₂ molecules.", "Magnetism: no moments survive from a start with parallel spins.", "Band gap (PBE): 5.22 eV, direct, at Γ."]}, "run_times": {"this_calculation": ["The learned potential PET-MAD, first guess at the structure, which DFT may not use (108 atoms): 45 s on 4 vCPUs (AMD EPYC).", "VASP, PBE single point, 3 runs (108 atoms): from 12 min (6 k-points, spin-polarised, light settings) to 23 min (18 k-points) on 32 vCPUs, summing to 50 min.", "The learned potential PET-OMat, finite-difference Hessian to precondition DFT's relaxation, 2 runs (108 atoms): 83 s to 1.8 min each on 4 vCPUs (AMD EPYC).", "VASP, PBE relaxation, 2 runs (108 atoms): 59 min (6 k-points, 5 steps) and 60 min (4 k-points, 8 steps) on 32 vCPUs.", "VASP, PBE single point with band energies (108 atoms, 8 k-points, bands at 59 k-points): 90 min on 32 vCPUs (Intel Xeon).", "Together these used 138 vCPU-hours."]}}